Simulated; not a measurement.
{"formula": "AgNpCl6", "space_group": "R-3", "property": "magnetic ground state among collinear orders", "method": {"name": "r²SCAN+rVV10", "program": "dft", "known_error": "On compounds of Ce, Yb and the actinides in our tests, it told rightly whether a magnet has a net moment or is an antiferromagnet in 29 of 41, and gave moments to 30 of 43 that have no magnetic order."}, "notes": ["The moments are spins alone, and a site's is that within a sphere whose radius is about 0.4 of its atom's shortest bond.", "The values with spin–orbit coupling rest on a further run, with no atom moved and the spins started along c. All the others leave it out. A small change in an actinide's spin doesn't show that the coupling matters little.", "A partly filled 5f shell has several states in r²SCAN, and a calculation can end in one that is up to 0.1 eV per atom above the lowest, with another gap and another ranking of the magnetic orders.", "The moments on neptunium are the spins alone, without the orbital moment, which opposes the spin and is usually as large or larger. The real moments on neptunium, and their order, may be quite different, or they may vanish.", "r²SCAN puts the filled 5f levels of neptunium too high and the empty ones too low, so the real gap may be much wider than r²SCAN's, as it was by 1.5 to 2 eV in our tests of three dioxides.", "The ground state's two gaps alone don't show whether spin–orbit coupling has inverted the bands.", "With spin–orbit coupling a gap in r²SCAN+rVV10 is usually too narrow, unless the bands are inverted, so it needn't be nearer the real one than the gap without."], "caution": "Some of these results are doubtful; see the notes after them.", "values": {"magnetic_order": "ferromagnetic", "kind_of_order_is_decided_in_this_method": false, "net_moment_μB_per_formula_unit": 2.0, "magnetisation_T": 0.11, "site_moments_μB": {"Ag": -0.07, "Np": 2.24, "Cl": -0.06}, "with_spin_orbit": {"sizes_of_spin_moments_μB": {"Np": 2.07}, "net_spin_moment_μB_per_formula_unit": 1.9}, "without_it_on_the_same_k_points": {"sizes_of_spin_moments_μB": {"Np": 2.24}, "net_spin_moment_μB_per_formula_unit": 2.0}, "list_of_orders": [{"order": "parallel spins", "energy_meV_per_magnetic_atom": 0}, {"order": "spins opposed in 2/3 of the Np–Np pairs at 6.36 Å and 1/3 at 7.03 Å", "energy_meV_per_magnetic_atom": 1.0}, {"order": "spins opposed in 2/3 of the Np–Np pairs at 6.36 Å and 2/3 at 7.03 Å", "energy_meV_per_magnetic_atom": 1.0}, {"order": "spins opposed in none of the Np–Np pairs at 6.36 Å and all at 7.03 Å", "energy_meV_per_magnetic_atom": 2.3}]}, "structure": {"cell": {"a": 6.361, "c": 17.981}, "sites": [["Ag", "3a", 0, 0, 0], ["Np", "3b", 0, 0, 0.5], ["Cl", "18f", -0.0104, 0.3172, 0.5823]], "relaxed_in": "r²SCAN+rVV10", "starting_structure": "a calculated one from the Open Quantum Materials Database"}, "ground_state": {"method": "r²SCAN+rVV10", "program": "dft", "energy_above_hull_meV_per_atom": 7}, "notes_on_the_results": {"notes": ["By their coarse meshes of k-points, the list's energies can be several meV off.", "The magnetic order is undecided, since the lowest states are too close to rank with confidence. One of them has opposed spins and no net moment, and the values are for another.", "This is the lowest state found from five collinear starts. The list's distances and energies, per Np, are from rougher runs with fewer k-points, on the structure relaxed from parallel spins. With the full k-points, and relaxed only where that promised a gain, the best other state lies 1.0 meV per Np higher. The gap depends on the order: in r²SCAN+rVV10 and on the same k-points, another state, with opposed spins and no net moment, has a gap that is 0.10 eV wider. The list leaves out the state without moments, which lies at +1007.", "A run with spin–orbit coupling can settle in several states, so it was started both afresh and from the saved density of a run without the coupling. The start from the density gives the values with the coupling, since it ended 101 meV per Np atom below the fresh start, which had no gap, or one under 0.05 eV. These starts can't rule out a still lower state. Each run that read the density was on the DFT code, and its time includes a repeat of the run that saved it."]}}